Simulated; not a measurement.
{"title": "Selective deposition: the packing of a layer of butanal on Si(100)-(2×1), with one H on each dimer atom", "series": [{"series": "Selective deposition: a layer of butanal on each surface", "what_changes": "the surface"}, {"series": "Selective deposition: a layer of each inhibitor on Si(100)-(2×1), with one H on each dimer atom", "what_changes": "the inhibitor"}], "layer": "a layer of C₄H₉O from butanal, held by O–Si bonds, in place of some of the face's H", "equation": "butanal + H* → C₄H₉O*", "notation": "A star marks what is bound to the surface.", "method": {"slab": "The slab was cut from the bulk crystal, with 7 atomic layers and an H-capped back. The lowest 2 layers and their H are held. For this record DFT relaxed all but the 32 held atoms of the slab's 80 (Si₅₆H₂₄), in a periodic cell of 10.87 by 10.87 Å at 90° (1.18 nm²) that is 30 Å high.", "dft": "Plane-wave PAW DFT, with a cutoff of 540 eV (around which the plane waves fade out), a 2×2 mesh of k-points shifted from Γ by 0.5 and 0.5 of a step, Gaussian smearing of 0.01 eV and a dipole correction. Each gas is one molecule in a box, at the same cutoff. Structures were converged on r²SCAN+rVV10's own forces, nearly always to 0.04 eV/Å, and to 0.1 unless a doubt says otherwise, by our optimiser, in which a learned potential only chooses the next point. Each energy is then a single point with a search for lower electronic states, magnetic ones included. The values in HSE06-D3(BJ), optB88-vdW, rev-vdW-DF2 and ωB97M-V are such single points on r²SCAN+rVV10's structures, and not those methods' own minima or saddles.", "form": "Its form is the product of a first reaction on the clean face: addition of the face's Si–H across its C=O bond.", "search": "Molecules were added one at a time, from 621 starts in all, which the potential PET-MAD (PET-MAD-S 1.6, learned from r²SCAN without spin), with D3(BJ) added, relaxed and ranked. In that search each took the lowest site that was left, and the earlier ones kept theirs, though DFT may have preferred other sites at each coverage. The best were also annealed from 450 K with a second learned potential. At each listed coverage DFT took a few steps from the best few of each search, and relaxed the lowest. A lower packing may exist."}, "known_errors": ["This method's transition states missed our check against measurements: r²SCAN+rVV10 put 18 of 19, mostly of small molecules on silicon and metals, lower against the gas than experiments do, and was off by 0.38 eV on average (76% of their mean size, or 3.7 decades in a rate at 250 °C), and rev-vdW-DF2 by 0.30 eV (59%). A second check judged r²SCAN+rVV10's mean errors by pass marks that we fixed beforehand. Its measurements are mostly of small molecules, and its desorptions mostly of weakly bound ones, near 200 K. The 55 free-energy barriers to desorption from metals were 22% off, mostly too high, which passes, but is no better than guessing one value for all (rev-vdW-DF2 was 30% off, mostly too low, and misses). Without Au and Ag r²SCAN+rVV10's error is 32%, which would miss. The 31 on bare oxides and graphite were 18% off, which passes (rev-vdW-DF2 was 29% off, and misses). The 20 prefactors of desorption were 1.5 decades off, mostly too high, which only just passes, but is no better than guessing one value for all. The 16 free-energy barriers to a first reaction on metals were 26% off, mostly too low, which misses (rev-vdW-DF2 was 26% off, mostly too low, and misses). The 14 free-energy barriers to a layer's decomposition on metals were 51% off, mostly too high, which misses, and is no better than guessing one value for all (rev-vdW-DF2 was 50% off, and misses). The worst was four times too high, in a perfect layer that left its fragments no free site, and 3 more layers gave no value. The 10 chances that a precursor reacts at a collision were 4.2 decades off, too high in 8, which misses, and is no better than guessing one value for all (rev-vdW-DF2 was 4.0 decades off, too high in 8, and misses). About half of those references are our estimates from the dose that saturates a face, whereas the calculation is for its best site. The 12 chances that H₂ or CH₄ reacts at a collision with a metal were 1.6 decades off, too high in 12, which passes (rev-vdW-DF2 was 1.0 decades off, too high in 10, and passes). The 43 full layers' densities were 27% off, which misses. On metals the outcome was right for 42 of 43 molecules that react on heating, and 18 of 27 that leave whole, which misses. Another 5 of its slowest cases hadn't ended. No rate was checked for a precursor of Mo, Ru or Hf, on a native oxide, or for any precursor on a layer.", "Of 30 random early layers that were searched again, twice as hard and from another seed, 28 (nine on conductors) were compared in r²SCAN+rVV10, as the other two had since been given another form. The full layer's count changed in 10 (36%), by one molecule in seven and by two in three, so its density is rough. At the same coverage the mean energy of adding moved by 0.05 eV on average (4% of its mean size), either way. The first molecule's moved by over 0.1 eV in five, and by 0.69 eV (32%) at most.", "This is the flat monohydride, whereas a wafer that was last cleaned in HF is rougher and richer in H.", "Every molecule takes one form, that of the first on the clean face, and counts only if it lies about as close to the face as that. Later reactions, such as further bonds to the face or cross-links, are left out, as are the barriers to adding each molecule. The cell holds a whole number of molecules, so the density comes in steps of 0.85 per nm². A real layer has disorder and gaps that so small a cell can't show.", "Energies are electronic ones, extrapolated to no smearing, with no zero-point, thermal or entropy terms and no spin–orbit coupling. They hold for this slab and coverage, and the slab's size wasn't varied for this case.", "These are calculated steps on ideal slabs, and no forecast of whether or where a film grows, even where the methods agree. A rule that we built on such steps called 22 of 50 published cases of selective deposition rightly (44%), where always saying “no selectivity” gets 25.", "Our H-terminated Si(100) is taken to keep all its H, but a dimer's loss of H₂ costs only 2.2 eV on average in r²SCAN+rVV10. So a hot face has some bare dimers, whose reactions are left out, and can outweigh those that are given."], "coverages": {"about": "An energy of adding is the equation's, for each molecule that was added since the row before, and is negative where that is favourable. Heights are those of each molecule's top atom above the clean face's four highest heavy atoms. The hidden share and the widest opening (a circle's diameter) are of the molecules' van der Waals spheres, seen from straight above. The spacing is the mean distance to the nearest molecule's foot. Charges are Bader's, for each molecule's largest fragment. All but the energies are r²SCAN+rVV10's.", "in_order": [{"molecules": 0, "per_nm2": 0.0, "dipole_e_Å": 0.04, "levels_from_the_vacuum_eV": {"highest_filled": -5.24, "lowest_empty": -3.56}}, {"molecules": 1, "per_nm2": 0.8, "energy_of_adding_eV": {"r²SCAN+rVV10": -1.9, "rev-vdW-DF2": -1.77, "optB88-vdW": -1.88, "HSE06-D3(BJ)": -1.95, "ωB97M-V": -1.94}, "bonds_to_the_face": {"O–Si": {"for_each_molecule": 1.0, "mean_Å": 1.65}}, "heights_Å": [4.6], "spacing_Å": 10.9, "hidden_share": 0.25, "widest_opening_Å": 8.3, "charge_e": -0.84, "dipole_e_Å": 0.13, "levels_from_the_vacuum_eV": {"highest_filled": -5.07, "lowest_empty": -3.43}}, {"molecules": 2, "per_nm2": 1.7, "bonds_to_the_face": {"O–Si": {"for_each_molecule": 1.0, "mean_Å": 1.65}}, "heights_Å": [4.8, 5.2], "spacing_Å": 5.0, "hidden_share": 0.46, "widest_opening_Å": 5.2, "charge_e": -0.84, "dipole_e_Å": 0.26, "levels_from_the_vacuum_eV": {"highest_filled": -4.86, "lowest_empty": -3.26}}, {"molecules": 3, "per_nm2": 2.5, "bonds_to_the_face": {"O–Si": {"for_each_molecule": 1.0, "mean_Å": 1.65}}, "heights_Å": [4.8, 5.4, 5.9], "spacing_Å": 5.4, "hidden_share": 0.67, "widest_opening_Å": 4.1, "charge_e": -0.84, "dipole_e_Å": 0.35, "levels_from_the_vacuum_eV": {"highest_filled": -4.73, "lowest_empty": -3.15}}, {"molecules": 4, "per_nm2": 3.4, "bonds_to_the_face": {"O–Si": {"for_each_molecule": 1.0, "mean_Å": 1.65}}, "heights_Å": [5.1, 5.4, 6.0, 6.0], "spacing_Å": 3.7, "hidden_share": 0.82, "widest_opening_Å": 2.9, "charge_e": -0.84, "dipole_e_Å": 0.37, "levels_from_the_vacuum_eV": {"highest_filled": -4.65, "lowest_empty": -3.13}}, {"molecules": 5, "per_nm2": 4.2, "bonds_to_the_face": {"O–Si": {"for_each_molecule": 1.0, "mean_Å": 1.66}}, "heights_Å": [5.3, 5.7, 6.2, 6.7, 7.0], "spacing_Å": 3.8, "hidden_share": 0.94, "widest_opening_Å": 0.9, "charge_e": -0.84, "dipole_e_Å": 0.48, "levels_from_the_vacuum_eV": {"highest_filled": -4.5, "lowest_empty": -2.98}}, {"molecules": 6, "per_nm2": 5.1, "bonds_to_the_face": {"O–Si": {"for_each_molecule": 1.0, "mean_Å": 1.66}}, "heights_Å": [6.2, 6.3, 6.5, 6.7, 7.0, 7.1], "spacing_Å": 3.8, "hidden_share": 0.96, "widest_opening_Å": 1.1, "charge_e": -0.84, "dipole_e_Å": 0.49, "levels_from_the_vacuum_eV": {"highest_filled": -4.44, "lowest_empty": -2.98}}, {"molecules": 7, "per_nm2": 5.9, "bonds_to_the_face": {"O–Si": {"for_each_molecule": 1.0, "mean_Å": 1.66}}, "heights_Å": [5.9, 6.7, 7.0, 7.1, 7.2, 7.2, 7.2], "spacing_Å": 3.5, "hidden_share": 0.99, "widest_opening_Å": 0.9, "charge_e": -0.84, "dipole_e_Å": 0.58, "levels_from_the_vacuum_eV": {"highest_filled": -4.3, "lowest_empty": -2.85}}, {"molecules": 8, "per_nm2": 6.8, "is": "the full layer", "bonds_to_the_face": {"O–Si": {"for_each_molecule": 1.0, "mean_Å": 1.66}}, "heights_Å": [6.8, 6.9, 7.0, 7.0, 7.1, 7.1, 7.1, 7.2], "spacing_Å": 3.6, "hidden_share": 1.0, "widest_opening_Å": 0.0, "charge_e": -0.84, "dipole_e_Å": 0.72, "levels_from_the_vacuum_eV": {"highest_filled": -4.11, "lowest_empty": -2.67}}]}, "full_layer": {"criterion": "By our own criterion the layer is full once further molecules would each gain over 0.5 eV less than the first, on average. That is the least limit that we use.", "molecules": 8, "per_nm2": 6.8, "beyond": "The search saw no open site left of the sort that this form needs.", "count_by_each_method_among_the_listed_coverages": {"r²SCAN+rVV10": 8, "rev-vdW-DF2": 7, "optB88-vdW": 8, "HSE06-D3(BJ)": 7, "ωB97M-V": 8}}, "values": [{"quantity": "the energy of adding the first molecule", "eV": {"r²SCAN+rVV10": -1.9, "rev-vdW-DF2": -1.77, "optB88-vdW": -1.88, "HSE06-D3(BJ)": -1.95, "ωB97M-V": -1.94}, "agreement": "The slab's 5 methods with dispersion agree on the sign, and span 0.18 eV, or 9% of r²SCAN+rVV10's value."}, {"quantity": "the mean energy of adding a molecule, up to the full layer", "eV": {"r²SCAN+rVV10": -1.9, "rev-vdW-DF2": -1.71, "optB88-vdW": -1.89, "HSE06-D3(BJ)": -1.87, "ωB97M-V": -1.96}, "agreement": "The slab's 5 methods with dispersion agree on the sign, and span 0.25 eV, or 13% of r²SCAN+rVV10's value."}], "structure": {"about": "The full layer as r²SCAN+rVV10 relaxed it, in Å, without the hydrogens on carbon. The vacuum lies along +z.", "cell_in_the_plane": [[10.87, 0.0], [0.0, 10.87]], "molecules": ["C 9.61 9.16 21.20; C 9.41 8.28 19.97; C 10.19 8.73 18.75; C 10.00 7.86 17.53; O 10.87 8.32 16.49", "C 1.01 1.53 21.20; C 0.20 1.24 19.94; C 0.71 1.96 18.71; C -0.18 1.79 17.50; O 0.25 2.68 16.47", "C 4.20 3.76 21.20; C 4.06 2.89 19.95; C 4.86 3.37 18.75; C 4.68 2.49 17.54; O 5.51 2.95 16.48", "C 6.93 11.97 21.05; C 6.73 11.05 19.86; C 7.53 11.47 18.63; C 7.38 10.56 17.43; O 8.28 11.02 16.43", "C 1.36 6.43 21.05; C 1.20 5.55 19.82; C 2.04 6.00 18.64; C 1.94 5.10 17.42; O 2.83 5.61 16.43", "C 3.70 -1.20 21.09; C 2.84 -1.41 19.85; C 3.32 -0.63 18.63; C 2.43 -0.78 17.41; O 2.88 0.14 16.43", "C 8.75 4.22 21.14; C 8.84 3.87 19.66; C 8.24 4.93 18.75; C 8.39 4.64 17.27; O 7.77 5.71 16.57", "C 6.33 7.07 21.24; C 5.46 6.85 20.01; C 5.94 7.61 18.77; C 5.13 7.33 17.53; O 5.59 8.18 16.47"], "atoms_of_the_face_that_they_are_bonded_to": "Si 3.19 4.97 14.94; Si 5.91 7.68 14.92; Si 2.27 0.46 14.92; Si 4.94 3.25 14.95; Si 7.59 5.95 14.94; Si 10.35 8.66 14.95; Si 8.63 10.40 14.94; Si 0.54 2.18 14.91"}, "notes_on_the_results": {"doubts": ["By r²SCAN+rVV10 this form wouldn't be taken up in 100 s at 100 Pa and then stay for a second, between 100 and 300 °C, so the layer may not form."]}, "run_times": ["search for a layer's packing with the learned potential PET-MAD and D3(BJ), 9 runs (94 to 206 atoms): 4 to 557 s each on 32 vCPUs (AMD EPYC).", "r²SCAN+rVV10 relaxation, with the learned potential PET-MAD choosing the steps, 3 runs (80 to 171 atoms): 21 to 75 s each on 16 vCPUs (AMD EPYC).", "r²SCAN+rVV10 single point, with a search for lower electronic states, 11 runs (80 to 184 atoms): 66 to 258 s each on 16 vCPUs (AMD EPYC, Intel Xeon).", "anneals by molecular dynamics, and relaxations with a learned potential, and not DFT, 8 runs (93 to 184 atoms): 146 to 242 s each on one shared H100.", "r²SCAN+rVV10 start of a relaxation, with the learned potential PET-MAD choosing the steps, 40 runs (93 to 184 atoms): 27 to 247 s each on 16 vCPUs (AMD EPYC, Intel Xeon).", "r²SCAN+rVV10 relaxation of a molecule in the DFT code, with the learned potential PET-MAD choosing the steps (13 atoms): 26 s on 8 vCPUs (AMD EPYC).", "r²SCAN+rVV10 single point of a molecule in the DFT code, with a search for lower electronic states (13 atoms): 25 s on 8 vCPUs (AMD EPYC).", "search for a layer's weakest molecule with the learned potential PET-MAD and D3(BJ) (192 atoms): 93 s on 16 vCPUs (AMD EPYC).", "rev-vdW-DF2 single point, with a search for lower electronic states, 10 runs (80 to 184 atoms): 40 to 172 s each on 16 vCPUs (AMD EPYC, Intel Xeon).", "optB88-vdW single point, with a search for lower electronic states, 10 runs (80 to 184 atoms): 39 to 130 s each on 16 vCPUs (AMD EPYC, Intel Xeon).", "HSE06-D3(BJ) single point, with a search for lower electronic states (80 atoms): 16 s on one H100.", "ωB97M-V single point, with a search for lower electronic states (80 atoms): 45 s on one H100.", "HSE06-D3(BJ) single point, with a search for lower electronic states, 9 runs (93 to 184 atoms): 326 to 1,653 s each on 16 vCPUs (AMD EPYC, Intel Xeon).", "ωB97M-V single point, with a search for lower electronic states, 9 runs (93 to 184 atoms): 1,356 to 4,791 s each on 16 vCPUs (AMD EPYC, Intel Xeon).", "rev-vdW-DF2 single point of a molecule in the DFT code, with a search for lower electronic states (13 atoms): 36 s on 8 vCPUs (AMD EPYC).", "optB88-vdW single point of a molecule in the DFT code, with a search for lower electronic states (13 atoms): 39 s on 8 vCPUs (AMD EPYC).", "HSE06-D3(BJ) single point of a molecule in the DFT code, with a search for lower electronic states (13 atoms): 35 s on 8 vCPUs (Intel Xeon).", "ωB97M-V single point of a molecule in the DFT code, with a search for lower electronic states (13 atoms): 126 s on 8 vCPUs (AMD EPYC)."]}